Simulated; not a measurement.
{"formula": "Sr2ZrTiO6", "space_group": "Fm-3m", "property": "band gap", "method": {"name": "HSE06, without phonons or spin–orbit coupling, but for the values that name the coupling", "program": "dft", "known_error": "In our tests on 25 oxides of early transition metals to which it gave 2 to 4 eV, HSE06 missed the measured gap, mostly an edge of absorption, by 0.4 eV on average, and was usually too wide."}, "values": {"band_gap_eV": 3.99, "gap_type": "direct", "valence_top_at": "Γ", "conduction_bottom_at": "Γ", "least_direct_gap_eV": 3.99, "band_gap_with_spin_orbit_eV": 3.97}, "structure": {"cell": {"a": 8.049}, "sites": [["Sr", "8c", 0.25, 0.25, 0.25], ["Zr", "4a", 0, 0, 0], ["Ti", "4b", 0.5, 0.5, 0.5], ["O", "24e", 0.2574, 0, 0]], "relaxed_in": "r²SCAN", "starting_structure": "a calculated one from the Materials Project"}, "ground_state": {"method": "r²SCAN", "program": "dft", "energy_above_hull_meV_per_atom": 27, "band_gap_eV": 2.91, "magnetic_order": "none"}, "notes_on_the_results": {"notes": ["The gap with spin–orbit coupling is HSE06's, less the 0.02 eV that the coupling takes from the gap in r²SCAN on this structure.", "The remaining notes are on the crystal's structure and ground state.", "Another structure of this formula, one from the Materials Project in space group I4/m, lies 13 meV per atom below the crystal."]}, "run_times": {"this_property": ["HSE06 single point (10 atoms, 4×4×4 k-mesh): 8 s on 16 vCPUs (AMD EPYC).", "r²SCAN+SOC single point with band energies (10 atoms, 4×4×4 k-mesh, with a search for the band edges over many further k-points): 8 s on 16 vCPUs (AMD EPYC).", "Together these used 4.3 vCPU-minutes.", "Of these, the runs added for a study of the band edges with spin–orbit coupling (methods run: r²SCAN+SOC) used 2.1 vCPU-minutes.", "A calculation may also rest on runs that weren't added for it."]}}